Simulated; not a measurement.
{"formula": "Ti2MoPt", "space_group": "Fm-3m", "property": "Bader charges", "method": {"name": "r²SCAN, with Bader's analysis of the density", "program": "our DFT code", "known_error": "In our tests on over 100 crystals, our DFT code's and VASP's mean charges of an element differed by 0.01 e in the median, and by about 0.3 e at most, in perchlorates, where our DFT code's match a calculation with all the electrons."}, "notes": ["A Bader charge is not an oxidation state: in a salt it's usually smaller, and in an alloy it also counts how the atoms share the space.", "Our own script averages the atoms' charges, and gives any maximum of the density on a bond between two like atoms of a non-metal or metalloid to those atoms.", "Electrons between the atoms, as in an electride, count as an atom's unless the density has a maximum there.", "The values leave out spin–orbit coupling."], "structure": {"cell": {"a": 6.258}, "sites": [["Ti", "8c", 0.25, 0.25, 0.25], ["Mo", "4a", 0, 0, 0], ["Pt", "4b", 0.5, 0.5, 0.5]], "relaxed_in": "r²SCAN", "starting_structure": "a calculated one from the Open Quantum Materials Database"}, "values": {"mean_charges_e": {"Ti": 1.39, "Mo": -0.6, "Pt": -2.18}, "mean_basin_volumes_Å3": {"Ti": 9.5, "Mo": 18.8, "Pt": 23.5}}, "ground_state": {"method": "r²SCAN", "program": "our DFT code", "energy_above_hull_meV_per_atom": 0, "magnetic_order": "none"}, "notes_on_the_results": {"notes": ["The remaining notes are on the crystal's structure and ground state.", "Spin–orbit coupling takes the ground state's density of states at the Fermi level from 0.35 to 0.19 per eV per atom."]}, "run_times": {"this_property": ["Our DFT code, r²SCAN single point with Bader charges (4 atoms, 15×15×15 k-mesh): 8 s on 4 vCPUs (AMD EPYC)."]}}